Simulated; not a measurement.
{"formula": "GeS2", "space_group": "P2_1/c", "property": "point defect", "of": {"defect": "interstitial S"}, "method": {"name": "r²SCAN+rVV10 supercell at one k-point, searched from several starting structures in PBEsol, corrected for its size, and set against HSE06's band edges", "program": "VASP 6.6.1, with our DFT code for the band edges and the permittivity, and pydefect 0.10.1 for the correction", "known_error": "This sort of defect wasn't checked systematically, but donors' levels deeper than 0.1 eV were 0.4 eV from measured ones on average, and anion vacancies' 0.6 eV; formation energies were 0.5 eV off for Schottky and Frenkel pairs, nearly all in halides, and a like calculation of neutral oxygen vacancies was 0.8 eV off."}, "notes": ["Charges from +2 to −2 were calculated, in a supercell of 96 atoms whose images lie 13.2 Å apart. There, at one mean-value k-point, away from Γ, VASP relaxed 19 defect structures with PBEsol, and then, with r²SCAN+rVV10, the best at each charge that the defect held. A relaxation stops, often at its first step in the second functional, once it is predicted to gain under 4 meV more in the first or 8 meV in the second, and that gain is counted. One that runs out of steps may have up to 50 meV left. The size correction (after Kumagai and Oba) uses a static permittivity of 4.2 to 8.0 by axis.", "The remaining notes are on the crystal's structure and ground state.", "A real form can lie above another if it is made at high pressure or temperature. DFT can also misrank two forms, as r²SCAN puts rutile above anatase, and hcp Co above bcc.", "The gap in r²SCAN+rVV10 is typically 20 to 30% too narrow, by our tests."], "caution": "Some of these results are doubtful; see the notes after them.", "structure": {"cell": {"a": 6.719, "b": 16.122, "c": 11.445, "beta": 90.79}, "sites": [["Ge", "4e", 0.1576, 0.1527, 0.279], ["Ge", "4e", 0.1734, 0.6925, 0.7761], ["Ge", "4e", 0.329, 0.1516, 0.7208], ["Ge", "4e", 0.3399, 0.5026, 0.7045], ["S", "4e", 0.0731, 0.1691, 0.5998], ["S", "4e", 0.1686, 0.6772, 0.2133], ["S", "4e", 0.1763, 0.6091, 0.622], ["S", "4e", 0.2213, 0.0364, 0.3779], ["S", "4e", 0.2727, 0.1129, 0.1053], ["S", "4e", 0.3293, 0.2442, 0.8633], ["S", "4e", 0.3332, 0.0257, 0.8006], ["S", "4e", 0.4202, 0.6677, 0.9019]], "relaxed_in": "r²SCAN+rVV10", "starting_structure": "a measured one from the Crystallography Open Database"}, "values": {"host_band_gap_eV": 3.47, "stable_charges": [2, 1, 0, -2], "transition_levels": [{"charges": "+2/+1", "above_valence_band_eV": 0.45, "below_conduction_band_eV": 3.02}, {"charges": "+1/0", "above_valence_band_eV": 0.57, "below_conduction_band_eV": 2.9}, {"charges": "0/-2", "above_valence_band_eV": 3.29, "below_conduction_band_eV": 0.17}], "formation_energy_with_fermi_level_at_valence_band_top_eV": {"+2": -0.39, "+1": 0.06, "0": 0.63, "-1": 4.14, "-2": 7.22}, "formation_energy_with_fermi_level_in_mid_gap_eV": 0.63, "growth_for_these_energies": {"favours_the_defect": "most", "chemical_potentials_from_elements_at_0_K_eV": {"S": 0.0}, "in_equilibrium_with": ["elemental S"]}, "opposite_growth": {"chemical_potentials_from_elements_at_0_K_eV": {"S": -0.59}, "in_equilibrium_with": ["elemental Ge"], "adds_to_formation_energy_eV": 0.59}, "unpaired_electrons": {"+2": 0, "+1": 1, "0": 0, "-2": 0}, "capture_of_a_carrier": {"charge_before": 1, "captures": "electron", "zero_phonon_line_eV": 2.9, "relaxation_energy_eV": 0.45, "mean_phonon_energy_meV": 37, "huang_rhys_factor": 12.1, "classical_barrier_to_nonradiative_capture_eV": 3.31, "emission_peak_if_radiative_eV": 2.45, "emission_width_at_300_K_eV": 0.39}}, "ground_state": {"method": "r²SCAN+rVV10", "program": "our DFT code", "energy_above_hull_meV_per_atom": 8, "magnetic_order": "none"}, "notes_on_the_results": {"notes": ["Aligned by the mean electrostatic potential, HSE06's valence-band top lies 0.42 eV below r²SCAN+rVV10's, and its conduction-band bottom 0.30 eV above r²SCAN+rVV10's, whose gap is 2.75 eV with the supercell's settings. Unless it is said below, a deep level stays put while those edges move, so its depth changes by that edge's shift.", "The level (0/−2) takes more than one electron at once (negative U), and there the charge −1 lies 0.22 eV higher.", "At a charge of −2, it has 2 Ge at 2.22 to 2.29 Å and 1 S at 2.68 Å, and 2 S atoms have moved 1.1 Å away from it. At a charge of 0, it has 1 S at 2.04 Å and 1 Ge at 2.25 Å, and 2 S atoms have moved 0.8 to 1.0 Å away from it. At a charge of +1, with one unpaired electron and 63% of the atoms' spin on two S, it has 1 S at 1.96 Å and 1 Ge at 2.32 Å, and 2 S atoms have moved 0.7 to 0.9 Å away from it. At a charge of +2, it has 2 S at 2.07 Å, and one S atom has moved 0.9 Å off its site.", "At a charge of +1 the defect can capture an electron from the conduction-band bottom, which frees 2.90 eV. The atoms then move, by 3.9 amu^½ Å in mass-weighted distance, and give 0.45 eV to phonons, so the emission peaks at 2.45 eV. Of that relaxation, 0.08 eV is the correction for the cell's size, mostly for the ions' polarisation beyond it. The motion and its forces are only those within the cell. By the forces that set off that motion, the phonons' mean energy is 37 meV, and so the Huang–Rhys factor is 12. That makes the band 0.31 eV wide at half its height in the cold, and 0.39 eV at 300 K. The two states' parabolas cross 3.3 eV up, which is the classical barrier to capture without light. Any error in HSE06's gap passes into these energies. Stiff modes rule the phonons' mean energy, so the Huang–Rhys factor is a lower bound. The electron is taken from its band's edge, though by this method it first traps itself in this crystal, by perhaps 0.26 eV, which would lower the zero-phonon line by as much. In our tests in GaN, this method's emission peaks were 0.15 to 0.9 eV too low.", "That near the conduction-band bottom, and at so high a charge, (0/−2) may not lie in the gap at all, given the error of the correction for the cell's size.", "With the Fermi level less than 0.20 eV above the valence-band top its energy is below zero, so it would form until it had pushed the Fermi level back.", "The level (0/−2) lies inside r²SCAN's own conduction band, and would leave the gap if it moved with that edge to HSE06's. By this method, the last electron at a charge of −2 is bound hardly more deeply, if at all, than one that traps itself in the perfect crystal, which gains perhaps 0.26 eV with its self-interaction avoided. So it may belong or pass to the host, and that charge may not be stable. The charge +1 is stable by only 0.06 eV, which is within this method's error, so it may not be stable at all. Each charge's spin was chosen in PBEsol, at a k-point that splits degenerate levels, so a higher one may be the true one. Only its likeliest places were calculated, so a lower one may have been missed. Only the nearest neighbours are listed, so longer bonds may be left out. HSE06 often makes so wide a gap too narrow, by a few tenths of an eV or, in the widest, by over 2 eV, so levels may lie further from one edge or both than is given, and one just inside the true gap may be missed. The edges' error also passes into the formation energies of charged states, and of those with a shallow or localised carrier.", "The remaining notes are on the crystal's structure and ground state.", "The crystal lies 8 meV per atom above another structure of this formula, a measured one (COD 1528803) in space group I-42d, whose strongest bonds, judged by their lengths, form a three-dimensional network."]}, "run_times": {"this_property": ["Our DFT code, r²SCAN single point, 2 runs (48 atoms): 10 s (8 k-points) and 20 s (36 k-points) on 16 vCPUs (AMD EPYC).", "Our DFT code, r²SCAN single point with band energies, 3 runs (48 atoms): from 15 s (8 k-points, bands at 15 k-points) to 27 s (8 k-points, bands at 37 k-points) on 16 vCPUs (AMD EPYC), summing to 63 s.", "Our DFT code, HSE06 single point with band energies (48 atoms, 4 k-points, bands at 2 k-points): 3.3 min on 32 vCPUs (AMD EPYC).", "Our DFT code, r²SCAN DFPT Γ-point phonons, permittivity and Born charges with their ground state (48 atoms, 16 k-points, 16-point k-mesh for the density and further k-points of its own for the field's response): 8.4 min on 16 vCPUs (AMD EPYC).", "pydefect, finite-size charge corrections, 25 runs: 2 to 5 s each on 4 vCPUs (Intel Xeon), summing to 69 s.", "Its runs, timed or not, include those on the perfect crystal, and any on an element, but not those behind its hull of competing phases."]}}